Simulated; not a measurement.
{"formula": "YAlTeO6", "space_group": "P-31c", "property": "refractive index and optical absorption", "method": {"name": "r²SCAN by independent particles, moved to HSE06's gap, without excitons, local fields, phonons or spin–orbit coupling", "program": "dft", "known_error": "In our tests on 54 crystals with direct gaps over 1.2 eV, it missed the refractive index measured below the gap by 3% on average, while Abbe numbers were about a quarter too high, and absorption near the edge was often only half the measured."}, "notes": ["If p, d or f levels of Te form a band edge, spin–orbit coupling mixes them, which can brighten a weak or forbidden transition, though not one that parity forbids, and can shrink the spread between polarisations.", "The remaining notes are on the crystal's structure and ground state.", "The gap in r²SCAN is typically 20 to 30% too narrow, by our tests."], "values": {"refractive_index_at_long_wavelengths": 1.82, "electronic_permittivity": 3.33, "refractive_index_at_589_nm": 1.85, "refractive_index_at_589_nm_by_polarisation": {"across c": 1.86, "along c": 1.82}, "birefringence_at_long_wavelengths": 0.033, "birefringence_at_589_nm": 0.035, "abbe_number": 54, "onset_of_direct_absorption_at_1_per_μm_eV": 5.97, "onset_above_band_gap_eV": 0.33, "onset_of_direct_absorption_at_10_per_μm_eV": 6.2, "direct_absorption_at_589_nm_per_μm": 0, "efficiency_of_an_ideal_solar_cell_0.5_μm_thick_by_direct_absorption_percent": 0.0}, "structure": {"cell": {"a": 5.017, "c": 9.79}, "sites": [["Y", "2b", 0, 0, 0], ["Al", "2c", "1/3", "2/3", 0.25], ["Te", "2d", "2/3", "1/3", 0.25], ["O", "12i", 0.002, 0.3666, 0.1421]], "relaxed_in": "r²SCAN", "starting_structure": "a calculated one from the Alexandria database"}, "ground_state": {"method": "r²SCAN", "program": "dft", "energy_above_hull_meV_per_atom": 0, "magnetic_order": "none"}, "notes_on_the_results": {"notes": ["Every transition is moved up by 1.19 eV, which makes the least direct gap 5.76 eV, as in HSE06. The band gap in HSE06 is 5.64 eV, and without phonons nothing is absorbed between the two.", "The transition across r²SCAN's least direct gap, at Γ, is forbidden or nearly so: its Kane energy 2|p|²/m is under 0.01 eV. The first transition at that point whose mean Kane energy is 1 eV or more lies 0.20 eV higher.", "Some polarisation reaches 1 per μm at 5.94 eV, and at 6.07 eV all of them do, a spread of 0.12 eV. By axis, it is first reached at 6.07 eV across c and 5.94 eV along c.", "Up to 13 eV, the mean ε₂, smoothed, has peaks of 2.2 at 7.0 eV, 2.9 at 8.8 eV and 6.5 at 11.1 eV.", "The onsets share the error of HSE06's gap. In our tests on crystals other than halides to which it gave 4 to 6 eV, HSE06 missed 14 measured band gaps by 0.4 eV on average, nearly always too narrow, and 28 edges of absorption by as much, either way."]}, "run_times": {"this_property": ["HSE06 single point with band energies (18 atoms, 32 k-points, bands at 1 k-point): 26 s on 16 vCPUs (AMD EPYC).", "r²SCAN single point with independent-particle optics, 2 runs (18 atoms, 108 k-points): 7 s (1 k-point for the optics, 42 empty bands) and 3.4 min (59 empty bands) on 4 vCPUs (AMD EPYC).", "Together these used 21 vCPU-minutes."]}}